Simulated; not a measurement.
{"formula": "Rb3PbMn2Br9", "space_group": "P-3m1", "property": "relaxed structure and formation energy", "method": {"name": "r²SCAN+U+rVV10 (U = 1.7 eV on Mn)", "program": "dft", "known_error": "On oxides and halides with a U in our tests, it missed measured formation enthalpies by 0.03 eV per atom and volumes by 2% on average. Its competing phases and elements may have used any of our builds. Put on one zero, their energies agreed within 0.13 meV per atom in nine of ten, but about one magnetic run in fifty ended in another state."}, "notes": ["A learned potential took the relaxation's first steps, and DFT finished it. No distortion of lower symmetry was looked for, except any that an order of spins or orbitals brings, so the crystal may be unstable against one.", "The values with spin–orbit coupling rest on a further run, with no atom moved and the spins started along c. All the others leave it out. In our tests on four compounds of Pb, formation energies lay 0.12 eV per atom below measured enthalpies on average without the coupling, and 0.03 below with it.", "The hull is built from a list of measured and predicted phases of these elements, in the same method. Most of those were relaxed by a learned potential and then loosely by DFT, which in a few left the potential's cell as it was.", "The energies of the metals with a U, and of O₂, F₂ and Cl₂, each have a shift that is fitted to measured formation enthalpies.", "A label such as Rb1 counts that element's sites, in the structure's order.", "The formation energy is relative to bcc Rb, fcc Pb, Mn's fitted energy and solid Br₂.", "Our list of phases has no other structure of this formula, so none was compared.", "In our tests on five chlorides and bromides, the gap in r²SCAN with a U was up to 1.5 eV too narrow.", "With spin–orbit coupling a gap in r²SCAN+U+rVV10 is usually too narrow, so it needn't be nearer the real one than the gap without.", "r²SCAN+U+rVV10 can choose the wrong magnetic order, or give one to a crystal that really has none."], "caution": "Some of these results are doubtful; see the notes after them.", "structure": {"cell": {"a": 7.74, "c": 9.637}, "sites": [["Rb", "1a", 0, 0, 0], ["Rb", "2d", "1/3", "2/3", 0.318], ["Pb", "1b", 0, 0, 0.5], ["Mn", "2d", "1/3", "2/3", 0.8453], ["Br", "3e", 0.5, 0, 0], ["Br", "6i", 0.1738, 0.8262, 0.6839]], "relaxed_in": "r²SCAN+U+rVV10 (U = 1.7 eV on Mn)", "before_relaxation": {"source": "a calculated one from the Alexandria database", "space_group": "P-3m1", "cell": {"a": 7.833, "c": 9.81}, "sites": [["Rb", "1a", 0, 0, 0], ["Rb", "2d", "1/3", "2/3", 0.3052], ["Pb", "1b", 0, 0, 0.5], ["Mn", "2d", "1/3", "2/3", 0.8433], ["Br", "3e", 0.5, 0, 0], ["Br", "6i", 0.1742, 0.8258, 0.6862]]}}, "values": {"formation_energy_eV_per_atom": -1.497, "energy_above_hull_meV_per_atom": 45, "band_gap_eV": 3.2, "gap_is_direct": false, "least_direct_gap_eV": 3.47, "density_g_per_cm3": 4.29, "volume_Å3_per_atom": 33.34, "magnetic_order": "antiferromagnetic", "kind_of_order_is_decided_in_this_method": true, "net_moment_μB_per_formula_unit": 0.0, "formation_energy_with_spin_orbit_eV_per_atom": -1.476, "band_gap_with_spin_orbit_eV": 2.72, "dimensions_of_bonding": 3, "is_polar": false, "nearest_neighbours_Å": {"Mn–Br": 2.64, "Pb–Br": 2.93, "Rb–Br": 3.79}, "neighbours": {"Rb1": "12 Br (6 at 3.84 and 6 at 3.87 Å) [RbBr₁₂ cuboctahedron]", "Rb2": "12 Br (3 at 3.79, 6 at 3.87 and 3 at 4.12 Å) [RbBr₁₂ cuboctahedron]", "Pb": "6 Br at 2.93 Å [PbBr₆ octahedron]", "Mn": "6 Br (3 at 2.64 and 3 at 2.69 Å) [MnBr₆ octahedron]", "Br1": "2 Mn at 2.69 Å (180° apart) and 4 Rb (2 at 3.79 and 2 at 3.87 Å)", "Br2": "1 Mn at 2.64 Å, 1 Pb at 2.93 Å (Mn–Br–Pb 179°) and 4 Rb (1 at 3.84, 2 at 3.87 and 1 at 4.12 Å)"}, "lowest_mixture_of_other_formulas": [{"formula": "RbMnBr3", "space_group": "Pnma", "share_of_atoms": 0.611, "formation_energy_eV_per_atom": -1.585, "structure_is_by_analogy": true}, {"formula": "RbPb2Br5", "space_group": "I4/mcm", "share_of_atoms": 0.267, "formation_energy_eV_per_atom": -1.324, "structure_is_from": "the Materials Project"}, {"formula": "Rb4MnBr6", "space_group": "R-3c", "share_of_atoms": 0.122, "formation_energy_eV_per_atom": -1.812, "structure_is_by_analogy": true}], "energy_above_that_mixture_meV_per_atom": 45}, "notes_on_the_results": {"notes": ["Through its 6 Br, Pb shares corners with 6 Mn. Through its 6 Br, Mn shares corners with 3 Pb and 3 Mn (Mn–Br–Mn 180°). That count leaves out Rb.", "In rougher runs, whose k-points may differ, another magnetic order lies only 1.6 meV per Mn above the one that is given, and has a gap in r²SCAN+U+rVV10 that is about 0.4 eV narrower.", "Occupations of the d shells' natural orbitals, out of 1 for each spin, with U = 1.7 eV on Mn: Mn, majority 1.00 × 3, 0.99 × 2 and minority 0.10 × 2, 0.03 × 3.", "The band gap is indirect, from K to A. The least direct gap lies at H."]}, "run_times": {"relaxation_and_ground_state": ["The learned potential PET-OMat, first guess at the structure, which DFT may not use (15 atoms): 6 s on 4 vCPUs (AMD EPYC).", "r²SCAN+U+rVV10 single point, 4 runs (15 atoms, spin-polarised): from 9 s to 16 s (both of those: 18 k-points, light settings) on 4 vCPUs (Intel Xeon), summing to 49 s.", "r²SCAN+U+rVV10 single point, 9 runs (spin-polarised): from 6 s (30 atoms, 9 k-points, light settings) to 22 s (30 atoms, 24 k-points, light settings) on 16 vCPUs (Intel Xeon), summing to 2.0 min.", "r²SCAN+U+rVV10 relaxation (15 atoms, 18 k-points, spin-polarised, 5 steps): 9 s on 16 vCPUs (Intel Xeon).", "r²SCAN+U+rVV10 single point with band energies, 3 runs (15 atoms, spin-polarised): from 16 s (18 k-points, bands at 10 k-points) to 46 s (100 k-points, bands at 29 k-points) on 16 vCPUs (Intel Xeon), summing to 86 s.", "r²SCAN+U+rVV10+SOC single point with band energies, 2 runs (15 atoms, 18 k-points): 16 s (bands at 10 k-points) and 24 s (with a search for the band edges over many further k-points) on 16 vCPUs (Intel Xeon).", "Together these used 72 vCPU-minutes."]}}